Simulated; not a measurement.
{"formula": "YCr(BO3)2", "space_group": "R-3", "property": "magnetocrystalline anisotropy and orbital moments", "method": {"name": "r²SCAN with spin–orbit coupling, in the projected form, by second variation", "program": "dft", "known_error": "On insulators with first-row d³ or high-spin d⁵ ions in our tests, it missed the measured anisotropy by up to 0.35 meV per magnetic atom. On eight of those in the DFT code, second variation missed by up to 0.13 meV, which was half of that crystal's measured value, and gave the wrong sign for one with a tiny anisotropy. r²SCAN has no unique form for spins that can tilt. On 60 random magnets with small cells, in the DFT code but with older PAW data and coarser k-meshes, the spin–orbit part in its multicollinear form, which we trust less, differed from the projected form's by a median of 21%, and had the other sign for 6. In the projected form, second variation came within 10% of self-consistent runs for 56 of the 58 of those that had both."}, "notes": ["These values belong to the calculated collinear order, which may well not be the real one, and another order would have others.", "The anisotropy is for 0 K, and includes the dipolar energy. We haven't tested the orbital moments against measurements.", "The remaining notes are on the crystal's structure and ground state.", "In our tests on oxides, the gap in r²SCAN with a U missed measured ones by 0.5 eV on average, and was about as often too wide as too narrow.", "r²SCAN+U can choose the wrong magnetic order, or give one to a crystal that really has none."], "caution": "Some of these results are doubtful; see the notes after them.", "structure": {"cell": {"a": 4.768, "c": 15.529}, "sites": [["Y", "3a", 0, 0, 0], ["Cr", "3b", 0, 0, 0.5], ["B", "6c", 0, 0, 0.2396], ["O", "18f", 0.03, 0.3022, 0.2428]], "relaxed_in": "r²SCAN+U (U = 1 eV on Cr)", "starting_structure": "a calculated one from the Materials Project"}, "values": {"anisotropy_constant_MJ_per_m3": -0.061, "anisotropy_energy_meV_per_magnetic_atom": -0.039, "easy_plane_at_right_angles_to": "c", "direction_is_clear_of_the_known_error": false, "spin_magnetisation_T": 0.34, "orbital_moments_μB": {"spins along c": {"Cr": -0.024}, "spins along a": {"Cr": -0.025}}}, "ground_state": {"method": "r²SCAN+U", "program": "dft", "energy_above_hull_meV_per_atom": 14, "magnetic_order": "ferromagnetic", "kind_of_order_is_decided_in_this_method": false}, "notes_on_the_results": {"notes": ["Spin–orbit coupling is added to the collinear state by second variation. In r²SCAN the spin moments within atomic spheres are Cr 2.46 μB. This calculation leaves out the U, so its moments and gap differ from the ground state's. Without spin–orbit coupling, and on a rough k-mesh, the gap is about 3.1 eV.", "The spins come out lying in the plane at right angles to c. Along c they cost 0.0389 meV per magnetic atom more, so K = −0.061 MJ/m³. K is less than semilocal functionals usually miss by in an insulator, so which direction is easier isn't settled.", "In meV per magnetic atom, the energy along a less that along c is made of −0.0316 from spin–orbit coupling in second variation and −0.0073 from the dipolar fields between the atoms (without a sample's shape). Half the change in each element's spin–orbit energy is Y −0.0019, Cr −0.0300, B +0.0000, O +0.0002. That splits what two elements cause together equally between them, and would add up to the first part if second order were exact.", "Orbital moments are means over a site's atoms, projected on orthogonalised (Löwdin) atomic orbitals, in second variation, and positive where parallel to the atom's spin.", "The anisotropy field 2|K|/M would be 0.45 T, but no field, magnetic hardness or energy product is given as a value, since K's sign isn't settled.", "The dipolar part is summed over the spin density of the run without spin–orbit coupling. It leaves out each atom's field on itself, taking an atom to be all the points that lie nearest to it. With touching spheres as the atoms, it would be −0.0092 meV per magnetic atom, in place of −0.0073.", "In its projected form, r²SCAN sees the spin density only along the direction that is being tested, so a tilt of the spins away from that direction has no exchange field.", "The finest k-mesh has 800 points, with a smearing of 0.05 eV. The directions are compared by their free energies at that smearing. The PAW data and the cutoff, of 594 eV, are the defaults of the DFT code.", "The remaining notes are on the crystal's structure and ground state.", "The magnetic order is undecided, since the lowest states are too close to rank with confidence.", "The gap depends on the order: in r²SCAN+U and on the same k-points, another state, with opposed spins and no net moment, has a gap that is 0.28 eV wider."]}, "run_times": {"this_property": ["r²SCAN single point (10 atoms, 100 k-points, spin-polarised): 9 s on 4 vCPUs (Intel Xeon).", "NumPy and SciPy, dipolar sum over the spin density: 5 s on 4 vCPUs (Intel Xeon).", "r²SCAN single point with force-theorem magnetic anisotropy, continued from the converged state (10 atoms, 100 k-points, 800-point k-mesh for the non-self-consistent bands, spin-polarised): 58 s on 4 vCPUs (Intel Xeon).", "Together these used 4.8 vCPU-minutes."]}}